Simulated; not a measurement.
{"formula": "HgPSeS2", "space_group": "P-1", "property": "band gap", "method": {"name": "HSE06, without phonons or spin–orbit coupling, but for the values that name the coupling", "program": "dft", "known_error": "In our tests on 150 semiconductors to which it gave 1 to 4 eV, HSE06 missed the measured gap by 0.3 eV on average, and was up to about 1 eV too narrow in ionic ones."}, "notes": ["HSE06's band edges were sought on its k-mesh, at points where the ground state's bands lie at or near their edges, and where its own levels pointed to a narrower gap. So a place that symmetry doesn't fix is usually taken from those bands, and is only rough.", "The change that spin–orbit coupling makes to the gap is from HSE06 made self-consistent with it.", "Coordinates of k are in the reciprocal axes of the conventional cell."], "caution": "The crystal's structure or ground state is in some doubt; see the notes after the results.", "values": {"band_gap_eV": 2.32, "gap_type": "indirect", "valence_top_at": "zone-boundary point k = (0, 0, 0.5)", "conduction_bottom_at": "Γ", "least_direct_gap_eV": 2.68, "least_direct_gap_at": "near k = (0, −0.07, 0.03)", "band_gap_with_spin_orbit_eV": 2.32, "least_direct_gap_with_spin_orbit_eV": 2.68}, "structure": {"cell": {"a": 6.272, "b": 6.684, "c": 7.12, "alpha": 97.6, "beta": 103.96, "gamma": 118.57}, "sites": [["Hg", "2i", 0.1408, 0.2806, 0.4878], ["P", "2i", 0.4502, 0.9491, 0.3286], ["Se", "2i", 0.5622, 0.3902, 0.7548], ["S", "2i", 0.1082, 0.9014, 0.1932], ["S", "2i", 0.263, 0.7778, 0.7329]], "relaxed_in": "r²SCAN+rVV10", "starting_structure": "a calculated one from the Open Quantum Materials Database"}, "ground_state": {"method": "r²SCAN+rVV10", "program": "dft", "energy_above_hull_meV_per_atom": 0, "band_gap_eV": 1.76, "band_gap_with_spin_orbit_eV": 1.76, "magnetic_order": "none"}, "notes_on_the_results": {"notes": ["The remaining notes are on the crystal's structure and ground state.", "The crystal's relaxation moved far from the starting structure."]}, "run_times": {"this_property": ["HSE06 single point with band energies, 2 runs (10 atoms): 6 s (18 k-points, bands at 1 k-point) and 30 s (48 k-points, bands at 8 k-points) on 16 vCPUs.", "HSE06+SOC single point with band energies (10 atoms, 18 k-points, bands at 1 k-point): 27 s on 16 vCPUs (AMD EPYC).", "Together these used 17 vCPU-minutes."]}}